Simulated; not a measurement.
{"formula": "Ti3NbIr", "space_group": "P-1", "property": "orbital make-up of the electronic states", "method": {"name": "r²SCAN, with Löwdin's projections of the states", "program": "our DFT code", "known_error": "In our tests on 61 crystals, our DFT code and VASP agreed within 0.05 eV on a centre and 1 point on a share nine times in ten, but another choice of orbitals often changes a share by 10 to 60% of itself, and typically moves a centre by 0.1 eV, or by 0.3 for an early metal's d and 0.7 for a metal's p."}, "notes": ["Our DFT code projects the states on free atoms' orbitals, made orthogonal by Löwdin's method, and our own script averages over energy, so counts and shares are approximate.", "A shell's centre is the mean energy of the middle 80% of its filled states, over all its element's atoms, and its marks are the means around their 10% and 90% points. Its count includes its share of the bonds, so a formally empty shell has one too.", "Energies are from the Fermi level, and states are counted down to −12 eV, or −17 for Ti 3d and Nb 4d. A shell may have gaps between its marks, so its centre is a mean and needn't be a level. Weight in a distant band can pull a mark far out, and the centre too.", "Densities of states are of both spins, and are converged to about 5%, except beside narrow peaks and in dips. Those at the Fermi level are averaged over about 0.1 eV, so beside a steep edge they take in its tail.", "The rest of the states lies in shells that aren't named, such as most elements' outer s, or in no orbital, as between the atoms. Most metals' empty p shells aren't projected on, so their neighbours' counts and shares take in part of that weight.", "These states are calculated without spin–orbit coupling, which would split Ir 5d."], "structure": {"cell": {"a": 5.264, "b": 5.262, "c": 6.974, "alpha": 78.82, "beta": 68.7, "gamma": 63.99}, "sites": [["Ti", "2i", 0.2333, 0.4792, 0.1099], ["Ti", "2i", 0.2398, 0.2412, 0.5022], ["Ti", "2i", 0.2653, 0.0432, 0.9035], ["Nb", "2i", 0.2483, 0.649, 0.7028], ["Ir", "2i", 0.2544, 0.8508, 0.295]], "relaxed_in": "r²SCAN", "starting_structure": "a calculated one from the Alexandria database"}, "values": {"filled_shells": {"Ti 3d": {"electrons_per_atom": 2.9, "centre_eV": -1.57, "lower_mark_eV": -4.0, "upper_mark_eV": -0.3}, "Nb 4d": {"electrons_per_atom": 4.4, "centre_eV": -2.03, "lower_mark_eV": -4.4, "upper_mark_eV": -0.4}, "Ir 5d": {"electrons_per_atom": 7.9, "centre_eV": -3.71, "lower_mark_eV": -4.5, "upper_mark_eV": -2.2}}, "states_at_the_fermi_level_per_eV_per_atom": 1.02, "mean_states_per_eV_per_atom_in_ranges_from_the_fermi_level": {"−1.5 to 0 eV": 1.05, "−0.3 to 0 eV": 1.09, "0 to 0.3 eV": 1.05, "0 to 1.5 eV": 1.07}, "shares_at_the_fermi_level_percent": {"Ti 3d": 63, "Nb 4d": 18, "Ir 5d": 4, "the rest": 14}, "states_at_the_fermi_level_per_eV_per_atom_of_its_element": {"Ti 3d": 1.07, "Nb 4d": 0.93, "Ir 5d": 0.21}}, "ground_state": {"method": "r²SCAN", "program": "our DFT code", "energy_above_hull_meV_per_atom": 63, "magnetic_order": "none"}, "notes_on_the_results": {"notes": ["Within 1.5 eV of the Fermi level the density of states, per eV and atom and averaged over about 0.1 eV, is highest (1.33) at +1.35 eV. Within 1.5 eV of the Fermi level it is lowest (0.60) at +0.60 eV."]}, "run_times": {"this_property": ["Our DFT code, r²SCAN single point with density of states (10 atoms, 384 k-points, 2,100-point k-mesh for the density of states): 74 s on 16 vCPUs (AMD EPYC)."]}}